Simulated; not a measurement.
{"material": "amorphous Ge₃₄Ga₂₀Te₃₀Se₁₆", "nominal_atomic_percent": {"Ga": 20.0, "Ge": 34.0, "Se": 16.0, "Te": 30.0}, "how_its_cells_were_made": "A learned potential (a NEP) cooled 6 melts of about 100 atoms (starting temperature 1200 K) at 0.7 K/ps, under 0.3 GPa, and another, PET-MAD, annealed them. VASP, in r²SCAN+rVV10 without spin, then relaxed each glass's atoms and volume at 0 K. The melts were cooled under a load, which was chosen to bring six trial glasses near their measured densities. So fast a quench leaves more disorder than a real glass has, and the composition may really crystallise or unmix.", "cells": 6, "density": {"method": "The volume that VASP's r²SCAN+rVV10 gave after the learned potential's quench.", "known_error": "It was about 4% under the measured density in 32 chalcogenide glasses and films.", "g_per_cm3": 5.24}, "thermal_conductivity": {"method": "Calculated by the harmonic theory of Allen and Feldman, in r²SCAN+rVV10 without spin, by our plane-wave PAW DFT code. That relaxed each cell's atoms again at its volume, to 0.003 eV/Å, and found its force constants by perturbation theory, at 420 eV and Γ. They were interpolated to 4×4×4 wavevectors, with the long-ranged forces of the Born charges. Those forces are left out in cells 1 and 6, where the filled and empty levels at that k-point, which may be a defect's, lie within 0.5 eV, and the levels there are smeared by 0.05 eV. A mode's diffusivity sums its couplings to the others by the heat flux, and we gave that sum's delta function a Gaussian's standard deviation of 0.4 to 0.43 meV, which is four spacings of the lower half of the modes. The modes have Bose–Einstein statistics, and the structure is frozen at every temperature. Anharmonicity, the long free paths of sound waves, any electrons' heat and a film's interfaces are left out.", "known_error": "It usually reads low, and it failed its check on changes. For about 35 chalcogenide glasses and films at room temperature, it gave a median of about 0.75 of the measured value, and 0.6 to 1.15 for eight in ten. Most bulk selenides read about 0.7, as did Ge₂Sb₂Te₅, the best-measured film, while one laboratory's films and two Te-rich glasses mostly read high. It followed the changes among bulk Ge–Ga–Se glasses, but among like tellurides it did worse than assuming none. Other temperatures are unchecked, and many such glasses soften or crystallise below 600 K.", "numerical_tests": "In tests on about ten chalcogenide cells, another k-point moved the value at 300 K by up to 4%, and the recommended 500 eV by about 1% at most. Leaving out the Born charges' forces lowered it by 2 to 6%. VASP's force constants, with our own sum, gave 7% more in one cell. Twice the atoms moved GeSe₂'s by −1 ± 3%.", "at_300_k_w_per_m_k": 0.187, "its_standard_error_over_the_cells": 0.003, "by_cell_at_300_k_w_per_m_k": {"1": 0.184, "2": 0.176, "3": 0.185, "4": 0.189, "5": 0.194, "6": 0.196}, "thermal_diffusivity_at_300_k_mm2_per_s": 0.134, "by_temperature_w_per_m_k": {"100 K": 0.168, "150 K": 0.179, "200 K": 0.184, "250 K": 0.186, "300 K": 0.187, "400 K": 0.189, "500 K": 0.189, "600 K": 0.19}}, "minimum_thermal_conductivity": {"method": "Cahill and Pohl's formula, for comparison, with the speeds of sound from Voigt's averages of VASP's r²SCAN+rVV10 elastic constants. For those a learned potential proposed how the ions follow a strain.", "known_error": "It reads high. For about 35 chalcogenides, the value at 300 K was a median 1.3 times the measured one, and 1.1 to 2.1 for eight in ten. Such cells' Young's moduli average about 14% under the measured ones, so the speeds are probably a little low.", "longitudinal_and_transverse_speeds_km_per_s": [2.95, 1.68], "at_300_k_w_per_m_k": 0.37, "at_high_temperature_w_per_m_k": 0.38}, "thermodynamics": {"method": "Our harmonic sums over the same r²SCAN+rVV10 modes of our DFT code, at constant volume.", "known_error": "They weren't checked against measurements. They leave out anharmonicity, expansion, the glass transition and the configurational entropy.", "heat_capacity_j_per_g_k": {"100 K": 0.201, "150 K": 0.237, "200 K": 0.253, "250 K": 0.262, "300 K": 0.267, "400 K": 0.272, "500 K": 0.274, "600 K": 0.275}, "vibrational_entropy_at_300_k_j_per_k_and_mole_of_atoms": 41.1, "zero_point_energy_mev_per_atom": 25.0}, "vibrations": {"method": "Our sums over the same harmonic r²SCAN+rVV10 modes and Allen–Feldman diffusivities of our DFT code, with the cells pooled. A participation ratio is 1 where all atoms share a mode's energy equally.", "known_error": "They weren't checked against measurements. In four cells of various glasses, VASP's wavenumbers agreed within about 5 cm⁻¹ (root mean square). So small a cell describes the lowest band poorly, and overstates a localised mode's participation ratio.", "columns": ["per cent of the modes", "their mean diffusivity in mm²/s", "per cent of the conductivity at 300 K", "their mean participation ratio at Γ", "per cent of the infrared intensity at Γ, by the Born charges of cells 2, 3, 4 and 5"], "by_wavenumber_per_cm": {"0 to 20": [0.9, 1.023, 6.9, 0.21, 0.7], "20 to 40": [6.3, 0.383, 18.9, 0.4, 1.8], "40 to 60": [11.5, 0.258, 23.0, 0.46, 2.7], "60 to 80": [13.7, 0.2, 21.2, 0.51, 4.2], "80 to 100": [10.7, 0.138, 11.4, 0.47, 5.5], "100 to 120": [5.3, 0.081, 3.3, 0.31, 4.4], "120 to 140": [5.9, 0.066, 2.9, 0.27, 8.0], "140 to 160": [7.3, 0.055, 3.0, 0.26, 12.1], "160 to 180": [7.2, 0.048, 2.5, 0.23, 12.2], "180 to 200": [7.3, 0.046, 2.4, 0.21, 13.6], "200 to 220": [7.5, 0.038, 2.1, 0.18, 14.2], "220 to 240": [6.2, 0.03, 1.3, 0.16, 9.1], "240 to 260": [5.3, 0.022, 0.8, 0.12, 6.9], "260 to 280": [3.2, 0.011, 0.2, 0.07, 3.6], "280 to 300": [1.4, 0.006, 0.1, 0.05, 0.9], "300 to 320": [0.2, 0.001, 0.0, 0.04, 0.3]}}, "dielectric_response": {"method": "Perturbation theory in r²SCAN+rVV10 by our DFT code, on one shifted k-point, with the ions' part from the harmonic modes at Γ. One soft mode can dominate that part in a cell, so these are medians over cells 2, 3, 4 and 5.", "known_error": "These weren't checked against measurements, and defect levels in a quenched cell's gap can inflate them. In 99 chalcogenide cells the electronic constant was a median 6% above that of a method in VASP, and the static one 9%. In cells 2, 3, 4 and 5, the program warned that the k-points may be too few for this response.", "electronic_dielectric_constant": 14.0, "static_dielectric_constant": 21.8, "mean_born_charges_e": {"Ga": 2.35, "Ge": 1.23, "Se": -2.28, "Te": -1.74}}, "run_times": ["r²SCAN+rVV10 relaxation, perturbation theory and Allen–Feldman sums in our DFT code, 2 runs (100 atoms): 3,331 to 3,532 s each on 16 vCPUs (AMD EPYC).", "r²SCAN+rVV10 relaxation, perturbation theory with a field and Allen–Feldman sums in our DFT code, 4 runs (100 atoms): 2,777 to 3,681 s each on 16 vCPUs (AMD EPYC)."]}